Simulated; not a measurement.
{"formula": "Sr2Ti2Sb2OF2", "space_group": "I4/mmm", "property": "electric field gradients and quadrupole couplings", "method": {"name": "r²SCAN", "program": "dft", "known_error": "In our tests on 74 crystals, none a known magnet or with a U, 83 quadrupole couplings lay typically 10% from the measured ones, but small ones can be far off, and in four salts with nearly degenerate d orbitals Fe's Mössbauer splittings were mostly 1.6 to 3 times too large."}, "notes": ["The gradients are for atoms at rest. Vzz is the tensor's principal value of largest size. A coupling is the size of eQVzz/h, for the isotope's tabulated quadrupole moment Q (Stone, IAEA, INDC(NDS)-0833, 2021).", "Spin–orbit coupling is left out, which can move the gradients at and beside Sb. In our tests it moved some heavy elements' by next to nothing, and Bi's in Bi₂Se₃ by over half.", "The remaining notes are on the crystal's structure and ground state.", "Without a U, r²SCAN can turn an insulating oxide or halide with moments into a metal.", "r²SCAN can give a metal moments that are too large, or that the real one lacks, and can choose the wrong order."], "caution": "Some of these results are doubtful; see the notes after them.", "values": {"sites": {"Sr": {"Vzz_1e21_V_per_m2": 1.33, "asymmetry": 0.08, "isotope": "87Sr", "quadrupole_coupling_size_MHz": 9.83, "highest_NQR_line_MHz": 1.64}, "Ti": {"Vzz_1e21_V_per_m2": 6.3, "asymmetry": 0.05, "isotope": "49Ti", "quadrupole_coupling_size_MHz": 37.6, "highest_NQR_line_MHz": 8.06}, "Sb": {"Vzz_1e21_V_per_m2": -6.99, "asymmetry": 0.38, "Vzz_axis": "at 35° to its shortest bond (to Ti)", "isotope": "121Sb", "quadrupole_coupling_size_MHz": 91.8, "highest_NQR_line_MHz": 26.8}, "O": {"Vzz_1e21_V_per_m2": -1.98, "asymmetry": 0.36, "isotope": "17O", "quadrupole_coupling_size_MHz": 1.23, "highest_NQR_line_MHz": 0.359}, "F": {"Vzz_1e21_V_per_m2": 0.65, "asymmetry": 0.13}}}, "structure": {"cell": {"a": 4.118, "c": 20.982}, "sites": [["Sr", "4e", 0, 0, 0.1838], ["Ti", "4c", 0, 0.5, 0], ["Sb", "4e", 0, 0, 0.4042], ["O", "2a", 0, 0, 0], ["F", "4d", 0, 0.5, 0.25]], "relaxed_in": "r²SCAN", "starting_structure": "a calculated one from the Materials Project"}, "ground_state": {"method": "r²SCAN", "program": "dft", "energy_above_hull_meV_per_atom": 0, "magnetic_order": "antiferromagnetic"}, "notes_on_the_results": {"notes": ["By Löwdin's projections, Sb's p orbital along the axis of Vzz holds 1.34 electrons, and the two across it 1.31 each on average. These counts move charge from anions to cations, so they compare only between sites with like neighbours, and to about 0.03 electron. So small an imbalance says little about the gradient.", "At Sr, Ti, O and F, a coarser mesh of k-points may change the gradient by up to a quarter, or by 0.04 × 10²¹ V/m² where it is small.", "The gradients are those of the magnetic state, whose order, uneven filling of the orbitals or slight distortion can give a site a gradient or an asymmetry that the structure's symmetry forbids. Where it makes a site's atoms differ, the largest is given. Vzz runs from +5.44 to +6.30 at Ti. An NQR line leaves out the hyperfine field of that order, which would split it.", "The remaining notes are on the crystal's structure and ground state.", "In its magnetic order, a distortion strains the crystal by up to 0.6% and shifts atoms by up to 0.05 Å, which is averaged out in the structure that is given."]}, "run_times": {"this_property": ["r²SCAN single point with electric field gradients, 2 runs (18 atoms, spin-polarised): 68 s (240 k-points) and 3.5 min (576 k-points) on 16 vCPUs (AMD EPYC).", "r²SCAN single point (18 atoms, 288 k-points, spin-polarised): 2.5 min on 16 vCPUs (AMD EPYC).", "Together these used 1.9 vCPU-hours."]}}